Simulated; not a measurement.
{"formula": "LaIrAl4", "space_group": "Cmcm", "property": "orbital make-up of the electronic states", "method": {"name": "r²SCAN, with Löwdin's projections of the states", "program": "our DFT code", "known_error": "In our tests on 61 crystals, our DFT code and VASP agreed within 0.05 eV on a centre and 1 point on a share nine times in ten, but another choice of orbitals often changes a share by 10 to 60% of itself, and typically moves a centre by 0.1 eV, or by 0.3 for an early metal's d and 0.7 for a metal's p."}, "notes": ["Our DFT code projects the states on free atoms' orbitals, made orthogonal by Löwdin's method, and our own script averages over energy, so counts and shares are approximate.", "A shell's centre is the mean energy of the middle 80% of its filled states, over all its element's atoms, and its marks are the means around their 10% and 90% points. Its count includes its share of the bonds, so a formally empty shell has one too.", "Energies are from the Fermi level, and states are counted down to −12 eV, or −17 for La 5d and Al 3p. A shell may have gaps between its marks, so its centre is a mean and needn't be a level. Weight in a distant band can pull a mark far out, and the centre too.", "Densities of states are of both spins, and are converged to about 5%, except beside narrow peaks and in dips. Those at the Fermi level are averaged over about 0.1 eV, so beside a steep edge they take in its tail.", "The rest of the states lies in shells that aren't named, such as most elements' outer s, or in no orbital, as between the atoms. Most metals' empty p shells aren't projected on, so their neighbours' counts and shares take in part of that weight.", "The d shell of La is wide enough to take in part of the neighbours' states, so its weight in the filled states and at the Fermi level can be too high.", "The f shell of La is empty in the free atom, so its count is mixed in from other states, and its weight in the filled states and at the Fermi level depends much on the projection.", "These states are calculated without spin–orbit coupling, which would split Ir 5d."], "values": {"filled_shells": {"La 5d": {"electrons_per_atom": 2.5, "centre_eV": -2.33, "lower_mark_eV": -5.9, "upper_mark_eV": -0.5}, "La 4f": {"electrons_per_atom": 0.2, "centre_eV": -1.61, "lower_mark_eV": -4.5, "upper_mark_eV": -0.2}, "Ir 5d": {"electrons_per_atom": 8.2, "centre_eV": -3.21, "lower_mark_eV": -5.0, "upper_mark_eV": -1.4}, "Al 3p": {"electrons_per_atom": 2.0, "centre_eV": -3.21, "lower_mark_eV": -7.8, "upper_mark_eV": -0.7}}, "states_at_the_fermi_level_per_eV_per_atom": 0.33, "mean_states_per_eV_per_atom_in_ranges_from_the_fermi_level": {"−1.5 to 0 eV": 0.53, "−0.3 to 0 eV": 0.34, "0 to 0.3 eV": 0.3, "0 to 1.5 eV": 0.33}, "shares_at_the_fermi_level_percent": {"Al 3p": 44, "La 5d": 24, "Ir 5d": 13, "La 4f": 4, "the rest": 14}, "states_at_the_fermi_level_per_eV_per_atom_of_its_element": {"La 5d": 0.47, "La 4f": 0.085, "Ir 5d": 0.26, "Al 3p": 0.22}}, "structure": {"cell": {"a": 4.24, "b": 16.305, "c": 6.772}, "sites": [["La", "4c", 0, 0.3842, 0.25], ["Ir", "4c", 0, 0.7231, 0.25], ["Al", "4a", 0, 0, 0], ["Al", "4c", 0, 0.5754, 0.25], ["Al", "8f", 0, 0.1916, 0.055]], "relaxed_in": "r²SCAN", "starting_structure": "a calculated one from the Alexandria database"}, "ground_state": {"method": "r²SCAN", "program": "our DFT code", "energy_above_hull_meV_per_atom": 69, "magnetic_order": "none"}, "notes_on_the_results": {"notes": ["Within 1.5 eV of the Fermi level the density of states, per eV and atom and averaged over about 0.1 eV, is highest (0.79) at −0.90 eV. Within 1.5 eV of the Fermi level it is lowest (0.25) at +0.75 eV.", "The remaining notes are on the crystal's structure and ground state.", "Another structure of this formula, one built by analogy with a form of LaCoAl₄, in space group Pmma, lies 24 meV per atom below the crystal."]}, "run_times": {"this_property": ["Our DFT code, r²SCAN single point with density of states (12 atoms, 486 k-points, 2,560-point k-mesh for the density of states): 84 s on 16 vCPUs (Intel Xeon)."]}}